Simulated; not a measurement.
{"formula": "Ca2ZnBiSb", "space_group": "Cmc2_1", "property": "electronic permittivity and Born charges", "method": {"name": "HSE06 perturbation theory, with the ions held, on the structure from r²SCAN+rVV10", "program": "dft", "known_error": "In our tests of HSE06 on 19 crystals without moments, the electronic permittivity was typically 2% from the measured one, and at worst 35% too low."}, "notes": ["The structure's stability wasn't tested in HSE06.", "The remaining notes are on the crystal's structure and ground state.", "Without spin–orbit coupling, the gap in r²SCAN+rVV10 of a compound of Pb, Bi or Po can be far wider than the real one, as it is in PbTe and Bi₂Te₃.", "With spin–orbit coupling a gap in r²SCAN+rVV10 is usually too narrow, so it needn't be nearer the real one than the gap without."], "caution": "Some of these results are doubtful; see the notes after them.", "values": {"electronic_permittivity": null, "refractive_index": null, "principal_refractive_indices": null, "birefringence": null, "reflectance_below_the_gap": null, "electronic_polarisability_Å3_per_formula_unit": null, "electronic_permittivity_tensor": null, "born_charges_e": null}, "structure": {"cell": {"a": 4.579, "b": 17.199, "c": 7.186}, "sites": [["Ca", "4a", 0, 0.0167, 0], ["Ca", "4a", 0, 0.1993, 0.2861], ["Zn", "4a", 0, 0.4101, 0.16], ["Bi", "4a", 0, 0.1705, 0.7607], ["Sb", "4a", 0, 0.4324, 0.779]], "relaxed_in": "r²SCAN+rVV10", "starting_structure": "a calculated one from the Open Quantum Materials Database"}, "ground_state": {"method": "r²SCAN+rVV10", "program": "dft", "energy_above_hull_meV_per_atom": 0, "magnetic_order": "none"}, "notes_on_the_results": {"notes": ["The numbers that follow are only as calculated, and are too unsure to count as results. The response to a field didn't converge with the k-points of our usual mesh, and no finer one was run.", "Electronic permittivity ε∞, with the ions held: 11.68 along a, 11.34 along b and 11.38 along c, with a mean of 11.47. Well below the gap and above the vibrations, the mean gives a refractive index of 3.386, and the birefringence is 0.051.", "Born charges in e, as means over directions: Ca1 +1.91 (principal values +1.43, +2.02 and +2.28), Ca2 +2.64 (principal values +2.11, +2.40 and +3.40), Zn +1.72 (principal values +1.46, +1.53 and +2.16), Bi −3.01 (principal values −3.39, −3.18 and −2.46), Sb −3.25 (principal values −3.48, −3.45 and −2.83).", "Where the gap without exact exchange is narrow or closed, as it is here, HSE06's electronic permittivity can be far off.", "Spin–orbit coupling closes the gap in r²SCAN+rVV10, so these values, which leave it out, may be far off."]}, "run_times": {"this_property": ["HSE06 single point (10 atoms, 36 k-points): 21 s on 16 vCPUs (AMD EPYC).", "HSE06 DFPT permittivity and Born charges with their ground state (10 atoms, 36 k-points): 26 min on 32 vCPUs (Intel Xeon).", "Together these used 14 vCPU-hours."]}}